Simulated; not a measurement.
{"material": "amorphous SiO₂/largely crystalline HfO₂ with an oxide layer of 50% Mg and 50% Y", "family": "dipole layers between amorphous silica and largely crystalline hafnia", "design": {"dopant": "Mg", "codopant": "Y", "share": 50}, "added_cations_1e14_per_cm2": {"Mg": 3.63, "Y": 3.63}, "method": "Learned potentials made this structure. NEP89 quenched the two films, and PET-MAD relaxed them, and then, with every mass set to 25 u, melted the middle of the stack at 5000 K, held it at 3200 K for 4.5 ps, cooled it to 1400 K in 9 ps and then to 100 K, and relaxed it. r²SCAN at 500 eV (PAW, Γ point, dipole correction) then relaxed it for up to 12 steps, towards 0.12 eV/Å. Atoms tagged 0 stayed where the potentials put them, and those tagged 2 moved as one body. The undoped stacks' and crystalline oxides' values were calculated beforehand in the DFT code, with the same PAW files. A threshold shift is the vacuum step of a blank, which is the same stack with a layer of HfO₂, less this stack's.", "check_against_measurements": "This method missed its check: for six elements, differences between mean shifts were 0.32 V off, where 0.25 was allowed and predicting no change gives 0.44. That supports a large change's direction, and not its size. The other quantities are unchecked. Measured with Y alone, in other stacks: −0.14 V for 0.1 nm of its oxide, and −0.22 V for 0.7 nm (Zheng et al., IEEE Transactions on Electron Devices, 2022).", "limits": "There is no silicon channel, gate metal or fixed charge, and the layer was put at the interface by hand. The potentials have no explicit long-range electrostatics. PET-MAD's energies favour large dipoles more than r²SCAN's do, so it probably exaggerates differences between layers. The slab's free faces can set its gap. The melt's height is fixed by an assumed volume for each oxide, which the added thickness mostly repeats.", "note": "This is one small glass. Its step scatters from glass to glass by 0.6 to 1.2 V, depending on the layer, so only the mean of many is a prediction. A state's shares are as the DFT code divides it among the atoms, and another division would give other shares.", "zero_of_the_shifts": "The blank only adds HfO₂ to HfO₂, which should shift nothing, yet its vacuum step lies 0.26 ± 0.05 V from that of the stack with no layer, for an unknown cause. So the zero of these shifts is unsure by about that much, and those from the blank were mostly more negative than the measured ones.", "threshold_shift_of_all_cells_V": {"mean": -0.422, "standard_error": 0.072, "cells": 128, "mean_from_the_stack_with_no_layer": -0.158}, "r2SCAN": {"vacuum_step_hafnia_less_silica_eV": -0.77, "slab_gap_eV": 4.168, "highest_filled_state_shares": {"O": 0.95, "Si": 0.0, "Hf": 0.05, "Y": 0.0, "Mg": 0.0}, "lowest_empty_state_shares": {"O": 0.4, "Si": 0.0, "Hf": 0.25, "Y": 0.35, "Mg": 0.0}, "threshold_shift_V": -0.91, "largest_force_left_eV_per_angstrom": 0.105, "dopants": {"Mg": {"effective_coordination_number": 3.72, "oxygen_bond_angstrom": 1.984, "share_of_its_oxygens_on_Si": 0.73, "share_of_its_oxygens_on_Hf": 0.47}, "Y": {"effective_coordination_number": 5.19, "oxygen_bond_angstrom": 2.291, "share_of_its_oxygens_on_Si": 0.48, "share_of_its_oxygens_on_Hf": 0.71}}, "Si_O_Si_bridges": 39, "oxygens_on_one_Si": 18, "O_O_bonds": 0}, "structure_from_the_learned_potentials": {"cell_angstrom": [10.5, 10.5, 29.0], "elements": "O O Si O O Si O Si Si O O O Si O O O O O O O O O O Si O O O O O Si Si O Si Si O O O O Si O O O O Si Si O Si Si Si O O Si Si O Si O O O Si O O O Si O Si O O Si O O O Si O O Hf O O O Hf O Hf O O O O O O Hf O O Hf O O O O O Hf O Hf O Hf O Hf O Hf Hf O Hf Hf Hf O Hf O O Hf O O Hf O Hf O Hf O O O O O O O O Hf Hf O Hf O O O O Hf O Hf O O O O O Y O O Mg O Y O O Mg Mg Y Mg Y O O O", "tags": "101110010000011110111100011001100101111000100010100000101101001000011010121221211211122112111121122211222212222121212122112212211112111222211212111111111111111111", "positions_angstrom": [[6.836, 7.482, 11.254], [4.267, 9.809, 8.857], [2.493, 1.36, 11.871], [2.79, 7.053, 19.757], [2.649, 7.867, 12.822], [1.011, 0.326, 6.81], [6.202, 9.382, 6.937], [5.566, 1.745, 12.421], [4.406, 6.244, 7.279], [1.91, 1.123, 5.708], [3.037, 5.492, 7.669], [6.726, 3.792, 5.249], [10.164, 8.204, 6.697], [1.015, 6.39, 10.173], [1.456, 2.478, 12.395], [3.97, 1.869, 12.228], [7.32, 8.372, 13.758], [7.624, 4.59, 7.667], [2.156, 10.413, 12.649], [8.238, 9.697, 11.163], [4.699, 5.025, 14.848], [2.532, 1.026, 10.278], [8.337, 10.475, 7.927], [10.288, 6.881, 9.239], [7.386, 8.302, 8.976], [8.548, 3.048, 11.678], [5.868, 0.439, 13.297], [5.408, 3.419, 7.531], [9.9, 5.67, 8.233], [1.825, 8.9, 11.891], [9.653, 1.109, 15.326], [10.489, 1.35, 7.515], [3.357, 1.663, 6.235], [2.308, 5.42, 10.422], [8.288, 2.269, 6.596], [3.607, 6.259, 10.209], [2.041, 4.097, 9.459], [2.146, 4.092, 14.483], [8.002, 8.333, 10.461], [9.252, 4.658, 5.745], [2.946, 2.609, 7.516], [0.332, 9.541, 6.084], [2.373, 8.98, 10.379], [2.288, 4.052, 7.845], [7.985, 3.82, 6.277], [8.599, 2.178, 9.231], [7.63, 2.654, 10.48], [4.647, 9.438, 7.316], [2.766, 10.182, 9.389], [0.233, 6.815, 6.062], [1.908, 10.267, 8.034], [6.268, 4.406, 8.52], [8.918, 1.454, 7.834], [4.84, 5.424, 5.913], [5.62, 3.722, 14.727], [10.433, 8.205, 8.311], [0.288, 8.635, 12.023], [6.636, 3.976, 10.008], [7.622, 9.087, 7.591], [9.187, 7.192, 10.396], [4.16, 0.255, 6.463], [5.475, 5.844, 8.487], [1.517, 4.015, 13.017], [4.175, 7.852, 7.069], [10.364, 5.351, 6.701], [8.543, 8.26, 6.538], [1.026, 4.237, 6.844], [6.88, 7.113, 12.902], [0.084, 4.77, 12.925], [4.233, 2.712, 5.319], [6.422, 1.675, 11.028], [5.255, 3.833, 5.934], [4.566, 8.205, 14.98], [6.706, 0.674, 23.69], [2.024, 0.974, 17.226], [6.709, 4.174, 23.7], [1.454, 0.672, 23.691], [9.724, 2.751, 15.144], [2.75, 9.414, 23.322], [1.649, 8.273, 17.524], [7.621, 9.521, 17.012], [9.476, 2.422, 21.931], [5.035, 0.731, 20.149], [3.116, 10.15, 15.934], [5.569, 4.266, 20.106], [9.147, 7.674, 23.743], [6.754, 5.92, 21.739], [3.742, 6.707, 14.021], [5.484, 7.581, 20.127], [6.751, 9.424, 21.733], [3.728, 8.102, 16.879], [1.252, 0.245, 18.876], [10.242, 4.307, 20.104], [4.358, 6.184, 17.583], [6.755, 2.43, 21.737], [9.866, 5.592, 15.486], [0.216, 7.25, 16.434], [1.502, 5.918, 21.739], [2.753, 2.418, 23.325], [6.706, 7.675, 23.692], [5.627, 9.415, 19.363], [7.433, 10.071, 18.833], [8.002, 9.42, 23.317], [4.222, 9.416, 21.931], [0.088, 0.672, 22.217], [8.003, 2.42, 23.321], [0.642, 0.561, 15.68], [8.003, 5.921, 23.324], [2.751, 5.916, 23.326], [0.088, 7.671, 22.218], [3.896, 7.668, 23.749], [1.204, 5.645, 19.632], [3.901, 4.166, 23.751], [0.473, 8.149, 14.722], [5.337, 7.668, 22.221], [0.329, 7.539, 20.029], [4.225, 5.918, 21.938], [6.96, 2.21, 16.725], [1.454, 7.668, 23.694], [0.091, 4.171, 22.221], [4.989, 2.706, 15.812], [1.799, 8.898, 19.462], [9.147, 0.668, 23.742], [9.474, 9.422, 21.926], [6.288, 2.496, 18.553], [3.895, 0.663, 23.744], [1.505, 2.428, 21.738], [5.784, 8.645, 17.423], [9.088, 8.194, 16.951], [8.566, 3.497, 17.783], [4.408, 5.946, 19.512], [5.342, 4.17, 22.225], [5.386, 6.467, 12.803], [4.471, 2.55, 19.514], [3.678, 9.315, 18.668], [4.227, 2.421, 21.938], [1.501, 9.419, 21.735], [9.15, 4.169, 23.745], [5.336, 0.668, 22.219], [6.353, 0.408, 16.11], [10.17, 4.016, 16.704], [1.458, 4.171, 23.699], [9.0, 0.469, 14.054], [9.475, 5.921, 21.935], [8.709, 0.918, 16.674], [1.315, 2.904, 16.968], [8.628, 3.926, 13.555], [0.807, 5.525, 17.652], [8.025, 5.982, 13.078], [5.34, 6.36, 10.732], [2.995, 4.396, 19.437], [7.932, 3.527, 19.831], [2.623, 6.612, 15.722], [5.943, 3.165, 13.206], [4.964, 10.217, 14.943], [1.582, 9.76, 14.589], [3.074, 4.412, 16.44], [7.714, 10.121, 12.958], [10.076, 6.96, 13.125], [2.441, 4.912, 11.99], [7.154, 3.783, 15.333], [3.555, 2.07, 17.913]]}, "structure_after_r2SCAN": {"cell_angstrom": [10.5, 10.5, 29.0], "elements": "O O Si O O Si O Si Si O O O Si O O O O O O O O O O Si O O O O O Si Si O Si Si O O O O Si O O O O Si Si O Si Si Si O O Si Si O Si O O O Si O O O Si O Si O O Si O O O Si O O Hf O O O Hf O Hf O O O O O O Hf O O Hf O O O O O Hf O Hf O Hf O Hf O Hf Hf O Hf Hf Hf O Hf O O Hf O O Hf O Hf O Hf O O O O O O O O Hf Hf O Hf O O O O Hf O Hf O O O O O Y O O Mg O Y O O Mg Mg Y Mg Y O O O", "tags": "101110010000011110111100011001100101111000100010100000101101001000011010121221211211122112111121122211222212222121212122112212211112111222211212111111111111111111", "positions_angstrom": [[6.863, 7.311, 11.22], [4.267, 9.809, 8.857], [2.522, 1.333, 11.841], [2.838, 6.534, 19.778], [2.687, 7.901, 12.92], [1.011, 0.326, 6.81], [6.202, 9.382, 6.937], [5.573, 1.608, 12.423], [4.406, 6.244, 7.279], [1.91, 1.123, 5.708], [3.037, 5.492, 7.669], [6.726, 3.792, 5.249], [10.164, 8.204, 6.697], [0.99, 6.38, 10.205], [1.466, 2.463, 12.292], [4.0, 1.859, 12.169], [7.378, 8.152, 13.685], [7.624, 4.59, 7.667], [2.228, 10.401, 12.624], [8.177, 9.626, 11.181], [4.777, 4.828, 14.835], [2.535, 1.008, 10.246], [8.337, 10.475, 7.927], [10.288, 6.881, 9.239], [7.386, 8.302, 8.976], [8.55, 3.074, 11.705], [5.779, 0.238, 13.239], [5.408, 3.419, 7.531], [9.9, 5.67, 8.233], [1.894, 8.899, 11.905], [9.676, 0.766, 15.285], [10.489, 1.35, 7.515], [3.357, 1.663, 6.235], [2.303, 5.426, 10.419], [8.288, 2.269, 6.596], [3.584, 6.283, 10.187], [2.041, 4.105, 9.46], [2.237, 3.935, 14.407], [7.961, 8.275, 10.467], [9.252, 4.658, 5.745], [2.946, 2.609, 7.516], [0.332, 9.541, 6.084], [2.389, 8.942, 10.372], [2.288, 4.052, 7.845], [7.985, 3.82, 6.277], [8.599, 2.178, 9.231], [7.645, 2.638, 10.513], [4.647, 9.438, 7.316], [2.764, 10.157, 9.388], [0.233, 6.815, 6.062], [1.908, 10.267, 8.034], [6.268, 4.406, 8.52], [8.918, 1.454, 7.834], [4.84, 5.424, 5.913], [5.675, 3.509, 14.806], [10.433, 8.205, 8.311], [0.35, 8.659, 12.072], [6.616, 3.942, 10.004], [7.622, 9.087, 7.591], [9.203, 7.188, 10.409], [4.16, 0.255, 6.463], [5.475, 5.844, 8.487], [1.543, 3.958, 12.98], [4.175, 7.852, 7.069], [10.364, 5.351, 6.701], [8.543, 8.26, 6.538], [1.026, 4.237, 6.844], [6.882, 6.884, 12.867], [0.118, 4.722, 12.962], [4.233, 2.712, 5.319], [6.466, 1.614, 11.047], [5.255, 3.833, 5.934], [4.627, 7.848, 14.957], [6.762, 0.118, 23.675], [2.003, 0.506, 17.227], [6.765, 3.617, 23.685], [1.511, 0.116, 23.676], [9.814, 2.41, 15.202], [2.806, 8.858, 23.307], [1.645, 7.815, 17.512], [7.643, 9.121, 16.985], [9.532, 1.865, 21.916], [5.097, 0.183, 20.146], [3.104, 9.712, 15.928], [5.606, 3.742, 20.093], [9.204, 7.117, 23.728], [6.81, 5.364, 21.724], [3.721, 6.436, 13.954], [5.56, 7.031, 20.101], [6.807, 8.867, 21.718], [3.76, 7.705, 16.858], [1.252, -0.261, 18.879], [10.313, 3.776, 20.058], [4.344, 5.757, 17.565], [6.811, 1.874, 21.722], [9.798, 5.09, 15.65], [0.213, 6.794, 16.389], [1.559, 5.362, 21.724], [2.809, 1.861, 23.31], [6.763, 7.118, 23.677], [5.691, 8.878, 19.355], [7.492, 9.586, 18.823], [8.058, 8.864, 23.302], [4.279, 8.86, 21.916], [0.145, 0.115, 22.202], [8.059, 1.863, 23.306], [0.629, 0.116, 15.614], [8.059, 5.364, 23.309], [2.808, 5.359, 23.311], [0.144, 7.114, 22.203], [3.952, 7.111, 23.734], [1.28, 5.121, 19.618], [3.957, 3.61, 23.736], [0.42, 7.686, 14.662], [5.393, 7.112, 22.206], [0.371, 6.994, 20.017], [4.281, 5.362, 21.923], [6.969, 1.826, 16.72], [1.511, 7.111, 23.679], [0.148, 3.615, 22.206], [4.992, 2.514, 15.894], [1.818, 8.383, 19.446], [9.204, 0.112, 23.727], [9.53, 8.866, 21.91], [6.332, 1.957, 18.565], [3.952, 0.106, 23.729], [1.561, 1.871, 21.722], [5.824, 8.217, 17.392], [9.101, 7.781, 16.889], [8.563, 3.001, 17.824], [4.445, 5.435, 19.487], [5.398, 3.614, 22.21], [5.371, 6.289, 12.724], [4.516, 1.989, 19.498], [3.719, 8.773, 18.703], [4.284, 1.864, 21.922], [1.557, 8.862, 21.72], [9.207, 3.612, 23.73], [5.393, 0.112, 22.204], [6.335, 0.038, 16.083], [10.216, 3.552, 16.841], [1.514, 3.614, 23.684], [8.966, 0.314, 13.967], [9.532, 5.364, 21.92], [8.715, 0.513, 16.617], [1.407, 2.452, 16.968], [8.736, 3.752, 13.698], [0.963, 5.074, 17.611], [8.004, 5.746, 13.07], [5.328, 6.259, 10.689], [3.053, 3.876, 19.374], [7.935, 3.024, 19.857], [2.638, 6.323, 15.665], [5.998, 2.939, 13.294], [4.933, 9.878, 14.906], [1.602, 9.286, 14.56], [3.08, 4.128, 16.414], [7.637, 9.96, 12.972], [9.998, 6.897, 12.9], [2.46, 4.941, 12.002], [7.203, 3.486, 15.411], [3.617, 1.389, 17.95]]}, "run_times": ["melt and quench of 2 cells with the learned potential PET-MAD, 64 runs (162 atoms): 3,751 to 5,517 s each on 4 vCPUs (AMD EPYC).", "r²SCAN relaxation, 128 runs (162 atoms): 134 to 1,151 s each on 16 vCPUs (AMD EPYC, Intel Xeon).", "HSE06 single point, 4 runs (162 atoms): 426 to 586 s each on 16 vCPUs (AMD EPYC)."]}